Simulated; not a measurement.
{"material": "ZnO with Ca on 16.7% of the cation sites, stress-free", "series": ["ZnO with 8 X on cation sites, in a cell of 48 formula units, stress-free: the element X changes", "ZnO with n Ca on cation sites, in a cell of 48 formula units, stress-free: the number n changes", "Wurtzites with 8 Ca on cation sites, in a cell of 48 formula units, stress-free: the host changes"], "method": "Plane-wave PAW DFT in our DFT code, with static nuclei, in a neutral periodic cell of 48 formula units, Zn40Ca8O48. Structures were searched with the learned potential PET-MAD, which also proposed the steps, and relaxed on r²SCAN+rVV10's forces at the k-point (¼, ¼, ¼). Values in r²SCAN, PBEsol and LDA are each relaxed again in that functional, on its own lattice, and HSE06's are single points on the r²SCAN+rVV10 structures. Energies, gaps and charges are taken on four k-points that include Γ, after a search for lower electronic states, which also tries spin in the main method, and in the others if the gap is narrow. A gap is between the last filled and the first empty level there, a defect's included. The smooth cutoff is centred at 570 eV, or 510 eV in HSE06. The cell's size and c/a are free, and it keeps its hexagonal shape. The cations are in one fixed quasi-random arrangement. Coordinations are Hoppe's effective ones, with their weighted bond lengths. The dopants' and vacancies' sites aren't searched again in the reversed state, so it can differ in energy. Uniform reversal is a climbing elastic band on which the columns of atoms along c are held in step. The atoms are otherwise free. A barrier is its top over the starting state. That top wasn't tested for a second unstable direction, so a lower way may lie beside it. The polarisation is half the charge that a reversal moves along c, by Berry phases. Those phases, and the images' and the reversed state's energies, are at (¼, ¼, ¼). The steepest slope is the field along c at which the band's own path would run downhill throughout. Nothing is relaxed in a field, so it only estimates the intrinsic coercive field. Real films switch by nuclei and moving walls, at lower fields. The free path holds no atoms, and its barrier depends on the cell's size. It was searched with PET-MAD, on which its way between the saddles rests. The other methods have only the saddle that is highest in the main one.", "known_errors": ["The checks against measurements give mean differences, for r²SCAN+rVV10 unless another method is named. Our marks were set beforehand. A value's is in brackets, and changes between compositions or stresses have to be within 50% of their size, with 80% going the right way.", "The polarisation, against the remanent one of AlScN, AlBN, AlYN, AlGdN, GaScN and ZnMgO films: 7% off on 15 values (mark 10%); the changes are 37% off; 6 of 6 go the right way. This met our marks.", "The steepest slope of a uniform reversal's energy against its polarisation, in stress-free cells, against alloy films' coercive fields: 4.0 times as large on 9 values (mark 50%). This missed our marks. In clamped AlScN it's 6 times. Films switch by nuclei and moving walls.", "That slope's relative changes, against those of coercive fields: the changes are 39% off; 12 of 14 go the right way. This met our marks.", "Barriers have no measured values. Other dopants weren't checked, nor the effects of vacancies.", "VASP's r²SCAN+rVV10 differs by 1% on 6 barriers (of 228 meV per formula unit on average).", "In undoped crystals, on 24 barriers (of 409 meV per formula unit on average), the differences from the RPA are 3% for r²SCAN+rVV10, 4% for r²SCAN, 8% for PBEsol, 4% for LDA and 2% for HSE06.", "The free path is searched twice, the second time harder, and the lower sound one is kept. ", "Our DFT code warns that the Berry phases' mesh is coarse, but 2×2×4 k-points changed 7 polarisations by 0.2% at most.", "Another quasi-random arrangement of the dopants changed 12 uniform barriers by 4% on average, and 19 meV per formula unit at most."], "starting_state": {"r²SCAN+rVV10": {"a_A": 3.318, "c_A": 5.215, "c_over_a": 1.572, "mean_u": 0.3876, "least_and_most_buckling_of_a_column_A": [0.31, 0.66], "volume_per_cation_site_A3": 24.86, "by_element": {"Zn": {"coordination": 4.0, "bond_A": 1.974, "bader_charge_e": 1.27}, "Ca": {"coordination": 4.0, "bond_A": 2.21, "bader_charge_e": 1.54}, "O": {"coordination": 3.8, "bond_A": 1.994, "bader_charge_e": -1.32}}}, "gap_eV": {"r²SCAN+rVV10": 1.69, "HSE06": 2.99}}, "uniform_reversal": {"by the layered hexagonal structure": {"motion": "Each buckled layer flattens, and buckles the other way.", "barrier_meV_per_formula_unit": {"r²SCAN+rVV10": 81.7, "r²SCAN": 92.2, "PBEsol": 91.8, "LDA": 90.2, "HSE06": 103.9}, "polarisation_uC_per_cm2": {"r²SCAN+rVV10": 75.7, "r²SCAN": 75.6, "PBEsol": 77.2, "LDA": 78.9}, "steepest_slope_as_a_field_there_and_back_MV_per_cm": {"r²SCAN+rVV10": [13.1, 13.3], "r²SCAN": [14.3, 15.1], "PBEsol": [14.1, 14.2], "LDA": [14.3, 14.5]}, "reversed_state's_energy_meV_per_formula_unit": {"r²SCAN+rVV10": 0.7, "r²SCAN": 0.7, "PBEsol": 0.7, "LDA": 0.9}, "r²SCAN+rVV10": {"anions'_mean_travel_against_the_cations_A": 1.164, "effective_charge_of_an_anion_over_that_travel_e": -2.02, "images": {"charge_switched_uC_per_cm2": [0.0, 5.7, 12.8, 21.8, 33.8, 51.1, 75.6, 98.4, 116.3, 128.7, 138.1, 145.4, 151.3], "energy_meV_per_formula_unit": [0.0, 3.5, 14.9, 33.1, 54.9, 74.4, 81.8, 76.1, 58.1, 36.2, 17.1, 4.5, 0.7], "largest_force_left_eV_per_A": 0.03}}, "top": {"r²SCAN+rVV10": {"a_A": 3.49, "c_A": 4.523, "c_over_a": 1.296, "mean_u": 0.4992, "least_and_most_buckling_of_a_column_A": [-0.01, 0.01], "volume_per_cation_site_A3": 23.86, "by_element": {"Zn": {"coordination": 4.3, "bond_A": 2.03, "bader_charge_e": 1.29}, "Ca": {"coordination": 4.9, "bond_A": 2.23, "bader_charge_e": 1.52}, "O": {"coordination": 4.3, "bond_A": 2.055, "bader_charge_e": -1.33}}}, "gap_eV": {"r²SCAN+rVV10": 1.7, "HSE06": 2.96}}}}, "lowest_free_path_found": {"search": "PET-MAD relaxed 10 paths, towards 1 reversed state. The one that was kept, by its r²SCAN+rVV10 top, began as the route by the layered hexagonal structure, taken by single columns. It has 17 high summits in PET-MAD, of which r²SCAN+rVV10 refined 2.", "barrier_meV_per_formula_unit": {"r²SCAN+rVV10": 47.5, "r²SCAN": 45.4, "PBEsol": 44.9, "LDA": 49.3, "HSE06": 43.7}, "r²SCAN+rVV10": {"barrier_eV_per_cell": 2.28, "barrier_over_the_lowest_uniform_one": 0.58, "columns_at_the_top": {"under a fifth of the way": 8, "on their way": 1, "over four fifths of the way": 15}}, "top": {"r²SCAN+rVV10": {"a_A": 3.365, "c_A": 5.113, "c_over_a": 1.519, "mean_u": 0.5323, "least_and_most_buckling_of_a_column_A": [-0.6, 0.57], "volume_per_cation_site_A3": 25.07, "by_element": {"Zn": {"coordination": 3.9, "bond_A": 1.972, "bader_charge_e": 1.28}, "Ca": {"coordination": 4.2, "bond_A": 2.229, "bader_charge_e": 1.54}, "O": {"coordination": 3.7, "bond_A": 1.993, "bader_charge_e": -1.32}}}, "gap_eV": {"r²SCAN+rVV10": 1.72, "HSE06": 3.03}}}, "changes": {"from": "ZnO, stress-free", "the barrier to uniform reversal by the layered hexagonal structure, in meV per formula unit": {"r²SCAN+rVV10": -25.9, "r²SCAN": -26.6, "PBEsol": -29.9, "LDA": -34.2, "HSE06": -27.3, "methods_agree_on_the_sign": "yes"}, "the barrier on the lowest free path found, in meV per formula unit": {"r²SCAN+rVV10": -19.4, "r²SCAN": -16.5, "PBEsol": -14.9, "LDA": -17.9, "HSE06": -12.0, "methods_agree_on_the_sign": "yes"}, "the polarisation that reverses by the layered hexagonal structure, in μC/cm²": {"r²SCAN+rVV10": -9.7, "r²SCAN": -9.3, "PBEsol": -8.4, "LDA": -9.4, "methods_agree_on_the_sign": "yes"}}, "r²SCAN+rVV10_structure_at_the_top_by_the_layered_hexagonal_structure": {"cell_A": [[10.471, 0.0, 0.0], [0.0, 12.091, 0.0], [0.0, 0.0, 9.046]], "fractional_positions": {"Zn": "0.0009 0.0029 0.9707; 0.1627 0.2469 0.9706; 0.9992 0.1640 0.2215; 0.1643 0.4093 0.2161; 0.9936 0.0017 0.4731; 0.1578 0.2470 0.4728; 0.9960 0.1676 0.7225; 0.1592 0.4089 0.7257; 0.0060 0.5024 0.9680; 0.1581 0.7573 0.9705; 0.0032 0.6709 0.2214; 0.1615 0.9240 0.2179; 0.9989 0.5028 0.4766; 0.1566 0.7555 0.4725; 0.9963 0.6668 0.7234; 0.1583 0.9231 0.7254; 0.3284 0.0020 0.9712; 0.4990 0.2459 0.9760; 0.3292 0.1715 0.2177; 0.5031 0.4050 0.2197; 0.5049 0.2433 0.4696; 0.3285 0.1660 0.7269; 0.3319 0.4916 0.9705; 0.4983 0.7524 0.9689; 0.4974 0.9254 0.2216; 0.5033 0.7542 0.4756; 0.5020 0.9207 0.7220; 0.8350 0.2525 0.9681; 0.6681 0.1634 0.2260; 0.6727 0.9981 0.4735; 0.8332 0.2484 0.4761; 0.6715 0.1634 0.7186; 0.8404 0.4186 0.7237; 0.6699 0.5012 0.9716; 0.8396 0.7488 0.9694; 0.8401 0.9186 0.2250; 0.6731 0.5005 0.4742; 0.8371 0.7513 0.4759; 0.6732 0.6716 0.7242; 0.8382 0.9153 0.7197", "Ca": "0.3304 0.0044 0.4725; 0.5121 0.4056 0.7263; 0.3253 0.6663 0.2180; 0.3298 0.4875 0.4692; 0.3277 0.6712 0.7238; 0.6698 0.0000 0.9717; 0.8421 0.4134 0.2218; 0.6686 0.6725 0.2221", "O": "0.9992 0.0042 0.2205; 0.1607 0.2461 0.2153; 0.9972 0.1645 0.4764; 0.1442 0.4057 0.4705; 0.9956 0.0047 0.7230; 0.1635 0.2449 0.7274; 0.9958 0.1673 0.9672; 0.1640 0.4120 0.9710; 0.0201 0.5118 0.2194; 0.1522 0.7647 0.2128; 0.0003 0.6647 0.4768; 0.1490 0.9143 0.4715; 0.0036 0.5019 0.7246; 0.1472 0.7625 0.7298; 0.9994 0.6649 0.9673; 0.1644 0.9222 0.9712; 0.3303 0.0051 0.2166; 0.5011 0.2402 0.2210; 0.3299 0.1873 0.4685; 0.5213 0.4066 0.4684; 0.3287 0.0002 0.7260; 0.5000 0.2250 0.7227; 0.3312 0.1685 0.9750; 0.5022 0.4131 0.9748; 0.3342 0.4789 0.2151; 0.4956 0.7682 0.2204; 0.3287 0.6785 0.4721; 0.5129 0.9148 0.4776; 0.3224 0.4868 0.7249; 0.5143 0.7578 0.7233; 0.3309 0.6637 0.9712; 0.4848 0.9139 0.9651; 0.6688 0.9982 0.2266; 0.8340 0.2337 0.2274; 0.6694 0.1636 0.4725; 0.8356 0.4169 0.4783; 0.6730 0.9991 0.7175; 0.8320 0.2522 0.7164; 0.6695 0.1820 0.9714; 0.8402 0.4172 0.9665; 0.6562 0.4931 0.2131; 0.8500 0.7586 0.2293; 0.6674 0.6649 0.4774; 0.8347 0.9158 0.4722; 0.6850 0.5095 0.7314; 0.8362 0.7530 0.7153; 0.6693 0.6712 0.9672; 0.8502 0.9082 0.9719"}}, "run_times": ["one route's r²SCAN+rVV10 relaxations and elastic bands in our DFT code, with starts and steps from PET-MAD (96 atoms): 801 s on 8 vCPUs (AMD EPYC 9755).", "a search for paths with PET-MAD, and its r²SCAN+rVV10 saddles in our DFT code, 2 runs (96 atoms): 2,398 to 4,234 s each on 16 vCPUs (AMD EPYC 9755, Intel Xeon 6975P-C).", "r²SCAN+rVV10 single points in our DFT code, with a search for lower electronic states and Bader charges (96 atoms): 662 s on 8 vCPUs (AMD EPYC 9755).", "the phases, bands and saddle relaxed again in r²SCAN, in our DFT code, with steps from PET-MAD (96 atoms): 502 s on 8 vCPUs (AMD EPYC 9755).", "r²SCAN single points in our DFT code, with a search for lower electronic states (96 atoms): 146 s on 8 vCPUs (AMD EPYC 9755).", "the phases, bands and saddle relaxed again in PBEsol, in our DFT code, with steps from PET-MAD (96 atoms): 428 s on 8 vCPUs (AMD EPYC 9755).", "PBEsol single points in our DFT code, with a search for lower electronic states (96 atoms): 123 s on 8 vCPUs (AMD EPYC 9755).", "the phases, bands and saddle relaxed again in LDA, in our DFT code, with steps from PET-MAD (96 atoms): 522 s on 8 vCPUs (AMD EPYC 9755).", "LDA single points in our DFT code, with a search for lower electronic states (96 atoms): 163 s on 8 vCPUs (AMD EPYC 9755).", "HSE06 single points in our DFT code, with a search for lower electronic states (96 atoms): 40 s on one H100.", "r²SCAN+rVV10 single points in our DFT code, with a search for lower electronic states and Berry phases (96 atoms): 248 s on 8 vCPUs (AMD EPYC 9755).", "r²SCAN single points in our DFT code, with a search for lower electronic states and Berry phases (96 atoms): 244 s on 8 vCPUs (AMD EPYC 9755).", "PBEsol single points in our DFT code, with a search for lower electronic states and Berry phases (96 atoms): 206 s on 8 vCPUs (AMD EPYC 9755).", "LDA single points in our DFT code, with a search for lower electronic states and Berry phases (96 atoms): 163 s on 8 vCPUs (AMD EPYC 9755)."]}